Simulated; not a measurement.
{"formula": "Sc3AsTe2", "space_group": "C2/m", "property": "orbital make-up of the electronic states", "method": {"name": "r²SCAN, with Löwdin's projections of the states", "program": "our DFT code", "known_error": "In our tests on 61 crystals, our DFT code and VASP agreed within 0.05 eV on a centre and 1 point on a share nine times in ten, but another choice of orbitals often changes a share by 10 to 60% of itself, and typically moves a centre by 0.1 eV, or by 0.3 for an early metal's d and 0.7 for a metal's p."}, "notes": ["Our DFT code projects the states on free atoms' orbitals, made orthogonal by Löwdin's method, and our own script averages over energy, so counts and shares are approximate.", "A shell's centre is the mean energy of the middle 80% of its filled states, over all its element's atoms, and its marks are the means around their 10% and 90% points. Its count includes its share of the bonds, so a formally empty shell has one too.", "Energies are from the Fermi level, and states are counted down to −17 eV. A shell may have gaps between its marks, so its centre is a mean and needn't be a level. Weight in a distant band can pull a mark far out, and the centre too.", "Densities of states are of both spins, and are converged to about 5%, except beside narrow peaks and in dips. Those at the Fermi level are averaged over about 0.1 eV, so beside a steep edge they take in its tail.", "The rest of the states lies in shells that aren't named, such as most elements' outer s, or in no orbital, as between the atoms. Most metals' empty p shells aren't projected on, so their neighbours' counts and shares take in part of that weight.", "The d shell of Sc is wide enough to take in part of the neighbours' states, so its weight in the filled states and at the Fermi level can be too high.", "These states are calculated without spin–orbit coupling, which would split Te 5p."], "values": {"filled_shells": {"Sc 3d": {"electrons_per_atom": 1.9, "centre_eV": -2.82, "lower_mark_eV": null, "upper_mark_eV": -0.2}, "As 4s": {"electrons_per_atom": 1.6, "centre_eV": -11.68, "lower_mark_eV": -11.9, "upper_mark_eV": -11.1}, "As 4p": {"electrons_per_atom": 4.1, "centre_eV": -3.58, "lower_mark_eV": -5.3, "upper_mark_eV": -2.7}, "Te 5s": {"electrons_per_atom": 1.7, "centre_eV": -12.56, "lower_mark_eV": -13.2, "upper_mark_eV": -11.6}, "Te 5p": {"electrons_per_atom": 4.7, "centre_eV": -4.19, "lower_mark_eV": -5.7, "upper_mark_eV": -2.7}}, "states_at_the_fermi_level_per_eV_per_atom": 0.58, "mean_states_per_eV_per_atom_in_ranges_from_the_fermi_level": {"−1.5 to 0 eV": 0.22, "−0.3 to 0 eV": 0.54, "0 to 0.3 eV": 0.55, "0 to 1.5 eV": 1.23}, "shares_at_the_fermi_level_percent": {"Sc 3d": 89, "Te 5p": 4, "As 4p": 1, "the rest": 6}, "states_at_the_fermi_level_per_eV_per_atom_of_its_element": {"Sc 3d": 1.03, "As 4s": 0.004, "As 4p": 0.035, "Te 5s": 0.004, "Te 5p": 0.065}}, "structure": {"cell": {"a": 7.028, "b": 12.148, "c": 7.101, "beta": 109.28}, "sites": [["Sc", "4i", 0.286, 0, 0.7832], ["Sc", "8j", 0.2463, 0.3213, 0.7783], ["As", "4g", 0, 0.332, 0], ["Te", "2a", 0, 0, 0], ["Te", "2d", 0, 0.5, 0.5], ["Te", "4h", 0, 0.1599, 0.5]], "relaxed_in": "r²SCAN", "starting_structure": "a calculated one from the Alexandria database"}, "ground_state": {"method": "r²SCAN", "program": "our DFT code", "energy_above_hull_meV_per_atom": 41, "magnetic_order": "none"}, "notes_on_the_results": {"notes": ["Part of Sc 3d lies far down, among the s bands, which pull its lower mark down to −7.6 eV, so that isn't given as a value.", "Within 1.5 eV of the Fermi level the density of states, per eV and atom and averaged over about 0.1 eV, is highest (2.70) at the upper end of that range. Within 1.5 eV of the Fermi level it is lowest (0.005) at −1.35 eV."]}, "run_times": {"this_property": ["Our DFT code, r²SCAN single point with density of states (12 atoms, 6×6×6 k-mesh, 1,210-point k-mesh for the density of states): 60 s on 16 vCPUs (AMD EPYC)."]}}